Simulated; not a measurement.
{"formula": "HfZr2N", "space_group": "Immm", "property": "Bader charges", "method": {"name": "r²SCAN, with Bader's analysis of the density", "program": "our DFT code", "known_error": "In our tests on over 100 crystals, our DFT code's and VASP's mean charges of an element differed by 0.01 e in the median, and by about 0.3 e at most, in perchlorates, where our DFT code's match a calculation with all the electrons."}, "notes": ["A Bader charge is not an oxidation state: in a salt it's usually smaller, and in an alloy it also counts how the atoms share the space.", "Our own script averages the atoms' charges, and gives any maximum of the density on a bond between two like atoms of a non-metal or metalloid to those atoms.", "Electrons between the atoms, as in an electride, count as an atom's unless the density has a maximum there.", "The values leave out spin–orbit coupling."], "caution": "The crystal's structure or ground state is in some doubt; see the notes after the results.", "structure": {"cell": {"a": 3.35, "b": 4.384, "c": 9.868}, "sites": [["Hf", "2a", 0, 0, 0], ["Zr", "4i", 0, 0, 0.3449], ["N", "2d", 0.5, 0, 0.5]], "relaxed_in": "r²SCAN", "starting_structure": "a calculated one from the Alexandria database"}, "values": {"mean_charges_e": {"Hf": 0.3, "Zr": 0.9, "N": -2.1}, "mean_basin_volumes_Å3": {"Hf": 22.3, "Zr": 18.9, "N": 12.4}}, "ground_state": {"method": "r²SCAN", "program": "our DFT code", "energy_above_hull_meV_per_atom": 31, "magnetic_order": "none"}, "notes_on_the_results": {"notes": ["The remaining notes are on the crystal's structure and ground state.", "Another structure of this formula, one from Alexandria in space group Cmc2_1, lies 15 meV per atom below the crystal."]}, "run_times": {"this_property": ["Our DFT code, r²SCAN single point with Bader charges (4 atoms, 3,000 k-points): 36 s on 4 vCPUs (AMD EPYC)."]}}